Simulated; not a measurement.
{"step": "CC(O)CC(CF2)O* → CCCC(CF2)O* + O*", "face": "θ-CuAl₂(001)", "about": "Part of a network of reactions for the thermal atomic layer deposition of CuAl2 on itself. The slab was cut from the crystal at rev-vdW-DF2's lattice (a = 6.044, c = 4.870 Å), and is 7.1 Å thick, with its lowest 55% of atoms held and Al outermost. In rev-vdW-DF2 it had the lowest surface energy of 29 endings of 9 low-index faces that aren't polar, each in its smallest cell, at chemical potentials midway between those of the film's equilibria with its two neighbouring solids. In rev-vdW-DF2's tests of this slab with Cl, CO and an adatom, a finer k-mesh than the energies' moved an energy of adsorption by up to 0.07 eV (5.8%), a wider cell (where the site was the same) by 0.02 eV (1.8%), and more held layers by 0.10 eV (8.0%), where the percentages are of those energies' mean size. The film is taken to be this form of the crystal, though it may grow in another, or be amorphous.", "method": "Plane-wave PAW DFT in our DFT code. rev-vdW-DF2 made the structures and vibrations, from starts that learned potentials proposed, and r²SCAN+rVV10, optB88-vdW and RPBE are single points on those structures. optB88-vdW is close kin to rev-vdW-DF2, so their agreement shows little, and RPBE has no dispersion, so it binds large fragments too weakly. A star marks what is adsorbed. Each fragment is alone in its cell on a clean face, where a film that grows is crowded and rough. Energies are electronic, with no zero-point energy unless they say so. The slab is Al64Cu24, with its lowest 48 atoms held, in a cell of 1.46 nm² by 22.5 Å, with a dipole correction. Its k-mesh is 3×3 for structures and 3×3 for energies, which are extrapolated from a Gaussian smearing of 0.2 eV. Each energy had a search for lower electronic states. rev-vdW-DF2's also tested for a magnet, and the other methods have spin only where it found one. Wavenumbers are with the slab held still, so by the reduced mass the stretch of a bond to one of its atoms is too low, by up to about half where that atom is much the lighter. Reactants and products are each at their lowest found, and apart, from runs that aren't among those timed here. Atoms count as bonded within 1.22 times the sum of their covalent radii plus 0.1 Å, and hollows of different stacking aren't told apart.", "search": "The learned potential PET-MAD began 18 scans and 40 guesses with the bonds half made, and refined the lowest, which it also tried at 24 other places. Another learned potential climbed from 32 copies of the lowest tops. DFT tried 3 of the lowest paths, and a lower one may exist. Moves between sites and conformers are taken to be faster than the step. One calculator jumped between all these structures, which is the likely cause of any warning on its trajectory's energy.", "known_errors": ["Against 15 barriers of small molecules on Ru, Rh, Ir and NiAl, derived from measurements (three are those of functionals that match molecular beams, one of them RPBE), the mean absolute error was 0.41 eV (46% of the mean size) in rev-vdW-DF2, 0.50 (55%) in r²SCAN+rVV10, 0.35 (39%) in optB88-vdW and 0.16 (18%) in RPBE. On average rev-vdW-DF2 put the 7 from the gas 0.56 eV (77%) too low, the 5 splittings on the surface 0.29 eV (31%) too low and the 3 recombinations 0.28 eV (22%) too high. In rev-vdW-DF2, 29 differences between them of over 0.2 eV (0.87 on average) were 58% off, and 86% had the right sign. So rev-vdW-DF2 missed our pass mark (0.2 eV and 25%, with differences under 50% off and 85% right in sign). RPBE met it. Trends between faces are barely tested. No measured case had a halogen, a precursor or a large ligand, or was on Mo or a silicide.", "A random 162 steps were searched again on PET-MAD alone, about three times as hard and from another seed. In rev-vdW-DF2 its top was over 0.1 eV lower (about 14% of a typical barrier) in 24, and that much higher in 11. Only 10 of the lower ones were converged saddles that lead to the products, and those were at most 0.5 eV lower.", "As a test of the program alone, VASP made r²SCAN+rVV10 single points on the same structures for 1099 steps of smaller fragments without spin. Its barriers differed from our DFT code's by a mean 0.004 eV (0.6% of their mean size), and by at most 0.03."], "outcome": "On the lowest proposed path DFT couldn't converge this step's saddle, so the barrier is only an estimate, which may be too high or too low. The top is no stationary point: DFT relaxed it with its reacting coordinates held where PET-MAD's path was highest, and with springs on any other bond within the adsorbate that was about to part. ", "reaction_energy_eV": {"rev-vdW-DF2": -1.52, "r²SCAN+rVV10": -1.52, "optB88-vdW": -1.52, "RPBE": -1.7, "range": "0.18 eV, 12% of their mean size (0.00 eV without RPBE)", "signs": "agree"}, "in_rev-vdW-DF2": {"apart": {"CC(O)CC(CF2)O*": "C to 2 Al and 1 Cu; O to 1 Al (×2); C to 1 Al (×2)", "CCCC(CF2)O*": "C to 3 Al; C to 1 Al (×3); O to 1 Al", "O*": "O to 3 Al"}, "at_the_top": {"bonds_to_the_slab_Å": {"C1–Al(s)": [1.97, 2.03], "C1–Cu(s)": [2.09], "C2–Al(s)": [2.48], "O3–Al(s)": [1.78, 1.81], "C4–Al(s)": [1.97], "O6–Al(s)": [1.81], "C7–Al(s)": [2.09]}, "own_bonds_Å": {"C1–C2": 1.32, "C2–C4": 1.39, "C4–C5": 1.39, "C5–O6": 1.33, "C5–C7": 1.48, "C7–F8": 1.38, "C7–F9": 1.38}, "bader_charge_e": -4.79, "bader_charges_e": {"C1": -1.26, "C2": -0.12, "O3": -1.49, "C4": -0.53, "C5": 0.61, "O6": -1.33, "C7": 0.6, "F8": -0.63, "F9": -0.65}, "work_function_eV": {"clean": 4.06, "with_it": 4.51}, "d_band_centre_of_the_bonded_atoms_when_clean_eV": -3.8, "largest_move_of_a_slab_atom_Å": 1.74, "wavenumbers_cm-1": "338i 73 138 168 179 195 213 259 285 309 382 410 443 488 528 560 593 643 682 740 904 1001 1036 1137 1260 1417 1592", "structure_Å": "C1 0.00 0.00 0.87; C2 1.10 0.34 1.51; O3 2.52 -0.94 1.49; C4 1.86 1.37 2.05; C5 1.22 2.60 2.18; O6 -0.06 2.82 1.87; C7 2.00 3.85 2.33; F8 1.32 4.84 3.02; F9 3.21 3.65 2.96; Cu(s) 0.80 -0.18 -1.05; Al(s) -1.47 -1.05 0.09; Al(s) -0.94 1.79 0.67; Al(s) 3.58 0.52 1.59; Al(s) 2.10 -2.17 0.26; Al(s) 2.30 4.36 0.32"}}, "doubts": ["Some of these results are doubtful; see the notes after them."], "notes_on_the_results": {"doubts": ["CC(O)CC(CF2)O* moves an atom of the slab by 1.28 Å, so it doesn't simply lie on the face as that was cut.", "The top moves an atom of the slab by 1.74 Å, so it doesn't simply lie on the face as that was cut."]}, "run_times": ["a search for a fragment's poses with the learned potential PET-MAD (97 atoms): 836 s on 16 vCPUs (AMD EPYC).", "a search for a step's saddles with the learned potential PET-MAD (97 atoms): 547 s on 16 vCPUs (AMD EPYC).", "rev-vdW-DF2 search for a saddle and its ends in our DFT code, with the learned potential PET-MAD choosing the steps, 2 runs (97 atoms): 831 to 2,883 s each on 16 vCPUs (AMD EPYC).", "rev-vdW-DF2 relaxation of a slab in our DFT code (88 atoms): 45 s on 16 vCPUs (AMD EPYC).", "rev-vdW-DF2 single point on a slab in our DFT code, with a search for lower electronic states, 3 runs (88 to 97 atoms): 23 to 303 s each on 16 vCPUs (AMD EPYC).", "r²SCAN+rVV10 single point on a slab in our DFT code, with a search for lower electronic states, 2 runs (88 to 97 atoms): 96 to 190 s each on 16 vCPUs (AMD EPYC).", "optB88-vdW single point on a slab in our DFT code, with a search for lower electronic states, 2 runs (88 to 97 atoms): 29 to 74 s each on 16 vCPUs (AMD EPYC).", "RPBE single point on a slab in our DFT code, with a search for lower electronic states, 2 runs (88 to 97 atoms): 28 to 52 s each on 16 vCPUs (AMD EPYC).", "searches for saddles and their ends with a learned potential, and not DFT (97 atoms): 31 s on one shared H100.", "rev-vdW-DF2 force constants of an adsorbate by finite differences in our DFT code, 2 runs (97 atoms): 705 to 1,037 s each on 16 vCPUs (AMD EPYC)."]}